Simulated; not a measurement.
{"material": "amorphous Ti₀.₇Ba₀.₃O₁.₇ on 4H-SiC", "family": "amorphous insulators on GaN and silicon carbide", "design": {"channel": "4H-SiC", "host": "Ti", "guest": "Ba", "share": 0.3, "nitrogen": 0}, "what": "one periodic stack of amorphous Ti₀.₇Ba₀.₃O₁.₇ and 4H-SiC(0001), with two interfaces", "formula": "Ba10Ti24C120H24O70Si120", "method": "Quenched from the melt with the learned potential PET-MAD, and partly relaxed in r²SCAN with the channel's inner planes held. The barriers use this stack's line-up, HSE06 edges for the channel, and dielectric-dependent PBE0 edges for the vibrating glass. The channel is two mirrored halves, whose backs are capped with hydrogen and face each other across a gap.", "check_against_measurements": {"summary": "Barriers for holes were compared with 18 photoemission values from three groups, mostly of simple oxides on GaN. A change of insulator within one group's values was 0.63 eV off, against 1.03 eV for predicting no change, but among the metal oxides alone it was hardly better than predicting no change. Barriers for electrons failed the same check (1.6 eV off, no better than no change), and oxynitrides, the interface's own dipole and the other properties are unchecked.", "properties": {"barrier for holes": {"bar": "missed, with an error in a change of 0.63 eV, where 0.5 was allowed and predicting no change gives 1.03", "least_change_taken_as_resolved": "0.65 eV"}}, "failed": {"barrier for electrons": "an error in a change of 1.63 eV, against a bar of 0.50 and 1.60 for predicting no change"}}, "known_limit": "Against 12 measured cases on GaN and SiC, ten of this method's conduction edges were within about 0.8 eV, as often high as low. MgO's was about 3 eV too low, and that of an oxide of Al and Ti 1.5 eV too high. So a change in the barrier for electrons between insulators was no better than predicting none.", "caveats": ["By our own rule, a cell is partly crystallised if its cations' strongest Bragg peak is over half a perfect crystal's. Glassy ones have 0.15 to 0.4 of it, and some lie between.", "The hybrid's gaps of these glasses can miss those of real films by about 2 eV either way. Silica's is 9.9 eV against a measured 8.9 (Afanas'ev and Stesmans, 2000), and MgO's barriers on GaN are 2.3 eV for holes and 0.1 for electrons, against a measured 1.2 and 2.8 (Supardan and colleagues, 2019)."], "quench_ps": 13.8, "partly_crystallised": false, "strongest_bragg_peak_of_the_cations": 0.226, "barriers_ev": {"electrons": -0.211, "holes": 2.465}, "r2scan_gap_at_one_k_point_ev": 1.805, "largest_force_left_ev_angstrom": 0.341, "structure_from_learned_potential": {"lattice_angstrom": [[9.228, 5.328, 0.0], [-9.228, 5.328, 0.0], [0.0, 0.0, 45.685]], "sites_fractional": [["Si", 0.9982, 0.5012, 0.5994], ["Si", 0.1547, 0.8305, 0.6019], ["Si", 0.9974, 0.9985, 0.6003], ["Si", 0.1643, 0.3387, 0.6008], ["Si", 0.3296, 0.6673, 0.5998], ["Si", 0.3328, 0.1712, 0.6005], ["Si", 0.5016, 0.5046, 0.5991], ["Si", 0.662, 0.8356, 0.5988], ["Si", 0.4963, 0.0053, 0.601], ["Si", 0.669, 0.3351, 0.6007], ["Si", 0.8271, 0.6708, 0.5982], ["Si", 0.8294, 0.1656, 0.5997], ["C", 0.1635, 0.6691, 0.5864], ["C", 0.3262, 0.9991, 0.5877], ["C", 0.1646, 0.1697, 0.5876], ["C", 0.3323, 0.5014, 0.5862], ["C", 0.4951, 0.8369, 0.5867], ["C", 0.5016, 0.3355, 0.5865], ["C", 0.6631, 0.6704, 0.5845], ["C", 0.8322, 0.0012, 0.5861], ["C", 0.6646, 0.1678, 0.586], ["C", 0.8315, 0.5029, 0.5867], ["C", 0.9958, 0.8341, 0.5852], ["C", 0.9963, 0.3331, 0.586], ["Si", 0.1662, 0.6675, 0.5451], ["Si", 0.3317, 0.9993, 0.5456], ["Si", 0.1663, 0.1673, 0.5455], ["Si", 0.333, 0.5, 0.5449], ["Si", 0.4988, 0.8341, 0.5451], ["Si", 0.5004, 0.3335, 0.5451], ["Si", 0.666, 0.6674, 0.5441], ["Si", 0.8334, 0.0003, 0.5448], ["Si", 0.6662, 0.1668, 0.5449], ["Si", 0.8328, 0.5002, 0.545], ["Si", 0.9997, 0.8336, 0.5445], ["Si", 0.9994, 0.3331, 0.5448], ["C", 0.1667, 0.5, 0.5311], ["C", 0.3333, 0.8333, 0.5311], ["C", 0.1667, 1.0, 0.5311], ["C", 0.3333, 0.3333, 0.5311], ["C", 0.5, 0.6667, 0.5311], ["C", 0.5, 0.1667, 0.5311], ["C", 0.6667, 0.5, 0.5311], ["C", 0.8333, 0.8333, 0.5311], ["C", 0.6667, 1.0, 0.5311], ["C", 0.8333, 0.3333, 0.5311], ["C", 0.0, 0.6667, 0.5311], ["C", 0.0, 0.1667, 0.5311], ["Si", 0.1667, 0.5, 0.4896], ["Si", 0.3333, 0.8333, 0.4896], ["Si", 0.1667, 1.0, 0.4896], ["Si", 0.3333, 0.3333, 0.4896], ["Si", 0.5, 0.6667, 0.4896], ["Si", 0.5, 0.1667, 0.4896], ["Si", 0.6667, 0.5, 0.4896], ["Si", 0.8333, 0.8333, 0.4896], ["Si", 0.6667, 1.0, 0.4896], ["Si", 0.8333, 0.3333, 0.4896], ["Si", 0.0, 0.6667, 0.4896], ["Si", 0.0, 0.1667, 0.4896], ["C", 0.1667, 0.6667, 0.4758], ["C", 0.3333, 0.0, 0.4758], ["C", 0.1667, 0.1667, 0.4758], ["C", 0.3333, 0.5, 0.4758], ["C", 0.5, 0.8333, 0.4758], ["C", 0.5, 0.3333, 0.4758], ["C", 0.6667, 0.6667, 0.4758], ["C", 0.8333, 0.0, 0.4758], ["C", 0.6667, 0.1667, 0.4758], ["C", 0.8333, 0.5, 0.4758], ["C", 0.0, 0.8333, 0.4758], ["C", 0.0, 0.3333, 0.4758], ["Si", 0.1667, 0.6667, 0.4345], ["Si", 0.3333, 0.0, 0.4345], ["Si", 0.1667, 0.1667, 0.4345], ["Si", 0.3333, 0.5, 0.4345], ["Si", 0.5, 0.8333, 0.4345], ["Si", 0.5, 0.3333, 0.4345], ["Si", 0.6667, 0.6667, 0.4345], ["Si", 0.8333, 0.0, 0.4345], ["Si", 0.6667, 0.1667, 0.4345], ["Si", 0.8333, 0.5, 0.4345], ["Si", 0.0, 0.8333, 0.4345], ["Si", 0.0, 0.3333, 0.4345], ["C", 1.0, 0.5, 0.4208], ["C", 0.1667, 0.8333, 0.4208], ["C", 0.0, 0.0, 0.4208], ["C", 0.1667, 0.3333, 0.4208], ["C", 0.3333, 0.6667, 0.4208], ["C", 0.3333, 0.1667, 0.4208], ["C", 0.5, 0.5, 0.4208], ["C", 0.6667, 0.8333, 0.4208], ["C", 0.5, 1.0, 0.4208], ["C", 0.6667, 0.3333, 0.4208], ["C", 0.8333, 0.6667, 0.4208], ["C", 0.8333, 0.1667, 0.4208], ["Si", 1.0, 0.5, 0.3794], ["Si", 0.1667, 0.8333, 0.3794], ["Si", 0.0, 0.0, 0.3794], ["Si", 0.1667, 0.3333, 0.3794], ["Si", 0.3333, 0.6667, 0.3794], ["Si", 0.3333, 0.1667, 0.3794], ["Si", 0.5, 0.5, 0.3794], ["Si", 0.6667, 0.8333, 0.3794], ["Si", 0.5, 1.0, 0.3794], ["Si", 0.6667, 0.3333, 0.3794], ["Si", 0.8333, 0.6667, 0.3794], ["Si", 0.8333, 0.1667, 0.3794], ["C", 0.1667, 0.6667, 0.3656], ["C", 0.3333, 0.0, 0.3656], ["C", 0.1667, 0.1667, 0.3656], ["C", 0.3333, 0.5, 0.3656], ["C", 0.5, 0.8333, 0.3656], ["C", 0.5, 0.3333, 0.3656], ["C", 0.6667, 0.6667, 0.3656], ["C", 0.8333, 0.0, 0.3656], ["C", 0.6667, 0.1667, 0.3656], ["C", 0.8333, 0.5, 0.3656], ["C", 0.0, 0.8333, 0.3656], ["C", 0.0, 0.3333, 0.3656], ["H", 0.1667, 0.6667, 0.3422], ["H", 0.3333, 0.0, 0.3422], ["H", 0.1667, 0.1667, 0.3422], ["H", 0.3333, 0.5, 0.3422], ["H", 0.5, 0.8333, 0.3422], ["H", 0.5, 0.3333, 0.3422], ["H", 0.6667, 0.6667, 0.3422], ["H", 0.8333, 0.0, 0.3422], ["H", 0.6667, 0.1667, 0.3422], ["H", 0.8333, 0.5, 0.3422], ["H", 0.0, 0.8333, 0.3422], ["H", 0.0, 0.3333, 0.3422], ["Si", 0.0063, 0.5026, 0.0007], ["Si", 0.1635, 0.8339, 0.0008], ["Si", 0.0036, 0.0043, 0.9971], ["Si", 0.1654, 0.3332, 0.9964], ["Si", 0.334, 0.6702, 0.9992], ["Si", 0.3402, 0.166, 0.0005], ["Si", 0.4998, 0.5004, 0.9996], ["Si", 0.6624, 0.8356, 0.9989], ["Si", 0.4973, 0.996, 0.0033], ["Si", 0.6729, 0.3373, 0.0034], ["Si", 0.8313, 0.6659, 0.0003], ["Si", 0.8297, 0.1666, 0.9978], ["C", 0.1692, 0.6696, 0.0144], ["C", 0.3313, 0.9983, 0.0148], ["C", 0.1719, 0.1695, 0.012], ["C", 0.3326, 0.5008, 0.0118], ["C", 0.4987, 0.8316, 0.015], ["C", 0.5029, 0.3359, 0.0142], ["C", 0.665, 0.6681, 0.0131], ["C", 0.8335, 0.0012, 0.012], ["C", 0.665, 0.1664, 0.0145], ["C", 0.8384, 0.5035, 0.0144], ["C", 0.997, 0.8344, 0.0131], ["C", 0.9997, 0.3316, 0.0128], ["Si", 0.1674, 0.6672, 0.0553], ["Si", 0.3324, 0.9996, 0.0558], ["Si", 0.1672, 0.1673, 0.0541], ["Si", 0.3328, 0.4999, 0.0542], ["Si", 0.4997, 0.8325, 0.0556], ["Si", 0.4999, 0.3338, 0.0555], ["Si", 0.6663, 0.6673, 0.0548], ["Si", 0.8338, 0.0004, 0.054], ["Si", 0.6671, 0.1666, 0.0556], ["Si", 0.8347, 0.5009, 0.0556], ["Si", 0.9991, 0.8338, 0.0547], ["Si", 0.0002, 0.3324, 0.0543], ["C", 0.1667, 0.5, 0.0688], ["C", 0.3333, 0.8333, 0.0688], ["C", 0.1667, 1.0, 0.0688], ["C", 0.3333, 0.3333, 0.0688], ["C", 0.5, 0.6667, 0.0688], ["C", 0.5, 0.1667, 0.0688], ["C", 0.6667, 0.5, 0.0688], ["C", 0.8333, 0.8333, 0.0688], ["C", 0.6667, 1.0, 0.0688], ["C", 0.8333, 0.3333, 0.0688], ["C", 0.0, 0.6667, 0.0688], ["C", 0.0, 0.1667, 0.0688], ["Si", 0.1667, 0.5, 0.1102], ["Si", 0.3333, 0.8333, 0.1102], ["Si", 0.1667, 1.0, 0.1102], ["Si", 0.3333, 0.3333, 0.1102], ["Si", 0.5, 0.6667, 0.1102], ["Si", 0.5, 0.1667, 0.1102], ["Si", 0.6667, 0.5, 0.1102], ["Si", 0.8333, 0.8333, 0.1102], ["Si", 0.6667, 1.0, 0.1102], ["Si", 0.8333, 0.3333, 0.1102], ["Si", 0.0, 0.6667, 0.1102], ["Si", 0.0, 0.1667, 0.1102], ["C", 0.1667, 0.6667, 0.124], ["C", 0.3333, 0.0, 0.124], ["C", 0.1667, 0.1667, 0.124], ["C", 0.3333, 0.5, 0.124], ["C", 0.5, 0.8333, 0.124], ["C", 0.5, 0.3333, 0.124], ["C", 0.6667, 0.6667, 0.124], ["C", 0.8333, 0.0, 0.124], ["C", 0.6667, 0.1667, 0.124], ["C", 0.8333, 0.5, 0.124], ["C", 0.0, 0.8333, 0.124], ["C", 0.0, 0.3333, 0.124], ["Si", 0.1667, 0.6667, 0.1654], ["Si", 0.3333, 0.0, 0.1654], ["Si", 0.1667, 0.1667, 0.1654], ["Si", 0.3333, 0.5, 0.1654], ["Si", 0.5, 0.8333, 0.1654], ["Si", 0.5, 0.3333, 0.1654], ["Si", 0.6667, 0.6667, 0.1654], ["Si", 0.8333, 0.0, 0.1654], ["Si", 0.6667, 0.1667, 0.1654], ["Si", 0.8333, 0.5, 0.1654], ["Si", 0.0, 0.8333, 0.1654], ["Si", 0.0, 0.3333, 0.1654], ["C", 1.0, 0.5, 0.179], ["C", 0.1667, 0.8333, 0.179], ["C", 0.0, 0.0, 0.179], ["C", 0.1667, 0.3333, 0.179], ["C", 0.3333, 0.6667, 0.179], ["C", 0.3333, 0.1667, 0.179], ["C", 0.5, 0.5, 0.179], ["C", 0.6667, 0.8333, 0.179], ["C", 0.5, 1.0, 0.179], ["C", 0.6667, 0.3333, 0.179], ["C", 0.8333, 0.6667, 0.179], ["C", 0.8333, 0.1667, 0.179], ["Si", 1.0, 0.5, 0.2205], ["Si", 0.1667, 0.8333, 0.2205], ["Si", 0.0, 0.0, 0.2205], ["Si", 0.1667, 0.3333, 0.2205], ["Si", 0.3333, 0.6667, 0.2205], ["Si", 0.3333, 0.1667, 0.2205], ["Si", 0.5, 0.5, 0.2205], ["Si", 0.6667, 0.8333, 0.2205], ["Si", 0.5, 1.0, 0.2205], ["Si", 0.6667, 0.3333, 0.2205], ["Si", 0.8333, 0.6667, 0.2205], ["Si", 0.8333, 0.1667, 0.2205], ["C", 0.1667, 0.6667, 0.2343], ["C", 0.3333, 0.0, 0.2343], ["C", 0.1667, 0.1667, 0.2343], ["C", 0.3333, 0.5, 0.2343], ["C", 0.5, 0.8333, 0.2343], ["C", 0.5, 0.3333, 0.2343], ["C", 0.6667, 0.6667, 0.2343], ["C", 0.8333, 0.0, 0.2343], ["C", 0.6667, 0.1667, 0.2343], ["C", 0.8333, 0.5, 0.2343], ["C", 0.0, 0.8333, 0.2343], ["C", 0.0, 0.3333, 0.2343], ["H", 0.1667, 0.6667, 0.2577], ["H", 0.3333, 0.0, 0.2577], ["H", 0.1667, 0.1667, 0.2577], ["H", 0.3333, 0.5, 0.2577], ["H", 0.5, 0.8333, 0.2577], ["H", 0.5, 0.3333, 0.2577], ["H", 0.6667, 0.6667, 0.2577], ["H", 0.8333, 0.0, 0.2577], ["H", 0.6667, 0.1667, 0.2577], ["H", 0.8333, 0.5, 0.2577], ["H", 0.0, 0.8333, 0.2577], ["H", 0.0, 0.3333, 0.2577], ["O", 0.1619, 0.3086, 0.8642], ["O", 0.8991, 0.0631, 0.7691], ["O", 0.6455, 0.2108, 0.6894], ["Ti", 0.7155, 0.9555, 0.6672], ["O", 0.365, 0.0971, 0.8716], ["O", 0.6541, 0.8425, 0.6341], ["O", 0.3205, 0.904, 0.728], ["O", 0.1553, 0.8317, 0.965], ["O", 0.6792, 0.329, 0.6371], ["O", 0.5663, 0.067, 0.916], ["Ti", 0.4027, 0.2952, 0.7599], ["Ti", 0.7941, 0.1582, 0.7673], ["O", 0.8259, 0.888, 0.6805], ["O", 0.5267, 0.5228, 0.6342], ["Ti", 0.4896, 0.8482, 0.9353], ["O", 0.7175, 0.3344, 0.8657], ["Ba", 0.0252, 0.6285, 0.7221], ["Ti", 0.2393, 0.0185, 0.7206], ["O", 0.3499, 0.1855, 0.6363], ["O", 0.1388, 0.991, 0.7577], ["O", 0.3802, 0.0766, 0.6886], ["O", 0.2279, 0.6729, 0.6864], ["Ba", 0.2413, 0.2072, 0.9235], ["O", 0.2232, 0.268, 0.7751], ["Ti", 0.1605, 0.5172, 0.6591], ["Ti", 0.0375, 0.1185, 0.8551], ["O", 0.7205, 0.1796, 0.8025], ["O", 0.5927, 0.0707, 0.8533], ["O", 0.2877, 0.4727, 0.6892], ["Ti", 0.5449, 0.1686, 0.9476], ["O", 0.3337, 0.6881, 0.9631], ["O", 0.6814, 0.3442, 0.9661], ["Ti", 0.3981, 0.6917, 0.6993], ["O", 0.8685, 0.1314, 0.8555], ["O", 0.3783, 0.1622, 0.9648], ["Ti", 0.4207, 0.4238, 0.7044], ["O", 0.4588, 0.1607, 0.7438], ["O", 0.5749, 0.8133, 0.9069], ["Ti", 0.774, 0.2197, 0.8411], ["O", 0.494, 0.3173, 0.7927], ["Ba", 0.9629, 0.3377, 0.9248], ["O", 0.9056, 0.3406, 0.7565], ["Ti", 0.17, 0.46, 0.8405], ["O", 0.0305, 0.6216, 0.9136], ["Ti", 0.1596, 0.6939, 0.9421], ["O", 0.8667, 0.6512, 0.8522], ["Ti", 0.5107, 0.0569, 0.7183], ["O", 0.0391, 0.0196, 0.8854], ["O", 0.9962, 0.9836, 0.636], ["Ti", 0.8196, 0.2776, 0.6683], ["O", 0.3785, 0.8115, 0.8057], ["O", 0.566, 0.7287, 0.7868], ["Ba", 0.6819, 0.5793, 0.8015], ["O", 0.5097, 0.4895, 0.9629], ["O", 0.8205, 0.155, 0.636], ["Ti", 0.0797, 0.0912, 0.7807], ["O", 0.8263, 0.1306, 0.6881], ["O", 0.1122, 0.8142, 0.6373], ["O", 0.5014, 0.0345, 0.6366], ["O", 0.8434, 0.6509, 0.6844], ["Ti", 0.969, 0.82, 0.6613], ["Ba", 0.1331, 0.7931, 0.8709], ["Ti", 0.5396, 0.1608, 0.8832], ["O", 0.7075, 0.5878, 0.9093], ["O", 0.3103, 0.528, 0.8134], ["O", 0.9023, 0.5826, 0.7785], ["O", 0.0016, 0.4923, 0.6351], ["O", 0.5587, 0.6334, 0.6913], ["Ba", 0.4159, 0.0569, 0.8078], ["O", 0.2887, 0.2319, 0.7175], ["Ba", 0.8293, 0.861, 0.9249], ["Ba", 0.5095, 0.7563, 0.852], ["O", 0.2248, 0.6086, 0.8628], ["O", 0.0875, 0.9179, 0.6957], ["Ti", 0.6573, 0.4907, 0.9431], ["O", 0.5025, 0.4719, 0.7419], ["O", 0.162, 0.5907, 0.7719], ["O", 0.1623, 0.3335, 0.9609], ["O", 0.8143, 0.6819, 0.6338], ["Ba", 0.701, 0.8126, 0.7367], ["Ti", 0.9877, 0.4841, 0.7863], ["O", 0.1605, 0.3557, 0.6364], ["O", 0.551, 0.8893, 0.6924], ["Ti", 0.3744, 0.6759, 0.7833], ["Ti", 0.6569, 0.5775, 0.6651], ["O", 0.4943, 0.9922, 0.9671], ["O", 0.9779, 0.3999, 0.8252], ["O", 0.0747, 0.0513, 0.8202], ["O", 0.6431, 0.0452, 0.7443], ["O", 0.0157, 0.0114, 0.9621], ["O", 0.6354, 0.8327, 0.9637], ["O", 0.0265, 0.5199, 0.9654], ["O", 0.5383, 0.3885, 0.6805], ["Ti", 0.7168, 0.5221, 0.8713], ["Ti", 0.4952, 0.1819, 0.6586], ["O", 0.809, 0.1706, 0.9629], ["O", 0.3164, 0.8078, 0.9172], ["O", 0.5472, 0.2961, 0.9174], ["O", 0.4043, 0.689, 0.7375], ["O", 0.9867, 0.4074, 0.6854], ["Ba", 0.0816, 0.1744, 0.679], ["O", 0.576, 0.5285, 0.8537], ["O", 0.3106, 0.6516, 0.6352], ["O", 0.8067, 0.6405, 0.9644]]}, "structure_after_r2scan": {"lattice_angstrom": [[9.228, 5.328, 0.0], [-9.228, 5.328, 0.0], [0.0, 0.0, 45.685]], "sites_fractional": [["Si", 0.0008, 0.5006, 0.5992], ["Si", 0.157, 0.8285, 0.6015], ["Si", 0.9971, 0.9943, 0.6009], ["Si", 0.166, 0.336, 0.6003], ["Si", 0.3315, 0.6654, 0.5996], ["Si", 0.334, 0.1676, 0.6007], ["Si", 0.5035, 0.5017, 0.5997], ["Si", 0.6644, 0.8337, 0.599], ["Si", 0.4986, 0.0023, 0.6001], ["Si", 0.6683, 0.3328, 0.6004], ["Si", 0.8291, 0.6676, 0.5981], ["Si", 0.8321, 0.1652, 0.5992], ["C", 0.1659, 0.6679, 0.5862], ["C", 0.3281, 0.9972, 0.5876], ["C", 0.1652, 0.1664, 0.5881], ["C", 0.3346, 0.4997, 0.5864], ["C", 0.4974, 0.8344, 0.5867], ["C", 0.501, 0.3328, 0.5865], ["C", 0.6646, 0.6681, 0.5849], ["C", 0.8336, 0.9995, 0.5863], ["C", 0.6663, 0.1665, 0.5859], ["C", 0.8328, 0.5004, 0.5867], ["C", 0.9971, 0.8317, 0.5854], ["C", 0.9988, 0.3327, 0.5859], ["Si", 0.1666, 0.6674, 0.5449], ["Si", 0.3319, 0.9989, 0.5455], ["Si", 0.1663, 0.1665, 0.5455], ["Si", 0.3337, 0.4997, 0.5449], ["Si", 0.4992, 0.8336, 0.545], ["Si", 0.5002, 0.333, 0.545], ["Si", 0.6662, 0.667, 0.5443], ["Si", 0.8337, 0.9998, 0.5449], ["Si", 0.6665, 0.1667, 0.5448], ["Si", 0.8331, 0.4997, 0.5449], ["Si", 0.9997, 0.8332, 0.5446], ["Si", 0.9998, 0.3331, 0.5447], ["C", 0.1667, 0.5, 0.5311], ["C", 0.3333, 0.8333, 0.5311], ["C", 0.1667, 1.0, 0.5311], ["C", 0.3333, 0.3333, 0.5311], ["C", 0.5, 0.6667, 0.5311], ["C", 0.5, 0.1667, 0.5311], ["C", 0.6667, 0.5, 0.5311], ["C", 0.8333, 0.8333, 0.5311], ["C", 0.6667, 1.0, 0.5311], ["C", 0.8333, 0.3333, 0.5311], ["C", 0.0, 0.6667, 0.5311], ["C", 0.0, 0.1667, 0.5311], ["Si", 0.1667, 0.5, 0.4896], ["Si", 0.3333, 0.8333, 0.4896], ["Si", 0.1667, 1.0, 0.4896], ["Si", 0.3333, 0.3333, 0.4896], ["Si", 0.5, 0.6667, 0.4896], ["Si", 0.5, 0.1667, 0.4896], ["Si", 0.6667, 0.5, 0.4896], ["Si", 0.8333, 0.8333, 0.4896], ["Si", 0.6667, 1.0, 0.4896], ["Si", 0.8333, 0.3333, 0.4896], ["Si", 0.0, 0.6667, 0.4896], ["Si", 0.0, 0.1667, 0.4896], ["C", 0.1667, 0.6667, 0.4758], ["C", 0.3333, 0.0, 0.4758], ["C", 0.1667, 0.1667, 0.4758], ["C", 0.3333, 0.5, 0.4758], ["C", 0.5, 0.8333, 0.4758], ["C", 0.5, 0.3333, 0.4758], ["C", 0.6667, 0.6667, 0.4758], ["C", 0.8333, 0.0, 0.4758], ["C", 0.6667, 0.1667, 0.4758], ["C", 0.8333, 0.5, 0.4758], ["C", 0.0, 0.8333, 0.4758], ["C", 0.0, 0.3333, 0.4758], ["Si", 0.1667, 0.6667, 0.4345], ["Si", 0.3333, 0.0, 0.4345], ["Si", 0.1667, 0.1667, 0.4345], ["Si", 0.3333, 0.5, 0.4345], ["Si", 0.5, 0.8333, 0.4345], ["Si", 0.5, 0.3333, 0.4345], ["Si", 0.6667, 0.6667, 0.4345], ["Si", 0.8333, 0.0, 0.4345], ["Si", 0.6667, 0.1667, 0.4345], ["Si", 0.8333, 0.5, 0.4345], ["Si", 0.0, 0.8333, 0.4345], ["Si", 0.0, 0.3333, 0.4345], ["C", 1.0, 0.5, 0.4208], ["C", 0.1667, 0.8333, 0.4208], ["C", 0.0, 0.0, 0.4208], ["C", 0.1667, 0.3333, 0.4208], ["C", 0.3333, 0.6667, 0.4208], ["C", 0.3333, 0.1667, 0.4208], ["C", 0.5, 0.5, 0.4208], ["C", 0.6667, 0.8333, 0.4208], ["C", 0.5, 1.0, 0.4208], ["C", 0.6667, 0.3333, 0.4208], ["C", 0.8333, 0.6667, 0.4208], ["C", 0.8333, 0.1667, 0.4208], ["Si", 1.0, 0.5, 0.3794], ["Si", 0.1667, 0.8333, 0.3794], ["Si", 0.0, 0.0, 0.3794], ["Si", 0.1667, 0.3333, 0.3794], ["Si", 0.3333, 0.6667, 0.3794], ["Si", 0.3333, 0.1667, 0.3794], ["Si", 0.5, 0.5, 0.3794], ["Si", 0.6667, 0.8333, 0.3794], ["Si", 0.5, 1.0, 0.3794], ["Si", 0.6667, 0.3333, 0.3794], ["Si", 0.8333, 0.6667, 0.3794], ["Si", 0.8333, 0.1667, 0.3794], ["C", 0.1667, 0.6667, 0.3656], ["C", 0.3333, 0.0, 0.3656], ["C", 0.1667, 0.1667, 0.3656], ["C", 0.3333, 0.5, 0.3656], ["C", 0.5, 0.8333, 0.3656], ["C", 0.5, 0.3333, 0.3656], ["C", 0.6667, 0.6667, 0.3656], ["C", 0.8333, 0.0, 0.3656], ["C", 0.6667, 0.1667, 0.3656], ["C", 0.8333, 0.5, 0.3656], ["C", 0.0, 0.8333, 0.3656], ["C", 0.0, 0.3333, 0.3656], ["H", 0.1667, 0.6667, 0.3422], ["H", 0.3333, 0.0, 0.3422], ["H", 0.1667, 0.1667, 0.3422], ["H", 0.3333, 0.5, 0.3422], ["H", 0.5, 0.8333, 0.3422], ["H", 0.5, 0.3333, 0.3422], ["H", 0.6667, 0.6667, 0.3422], ["H", 0.8333, 0.0, 0.3422], ["H", 0.6667, 0.1667, 0.3422], ["H", 0.8333, 0.5, 0.3422], ["H", 0.0, 0.8333, 0.3422], ["H", 0.0, 0.3333, 0.3422], ["Si", 0.0063, 0.5023, 0.0006], ["Si", 0.1639, 0.8335, 0.0008], ["Si", 0.0042, 0.0036, 0.9969], ["Si", 0.1664, 0.3304, 0.996], ["Si", 0.3339, 0.6673, 0.9997], ["Si", 0.3488, 0.1665, 0.9996], ["Si", 0.5013, 0.4991, 0.9996], ["Si", 0.6636, 0.8343, 0.999], ["Si", 0.4943, 0.9915, 0.0035], ["Si", 0.6731, 0.3397, 0.0045], ["Si", 0.8322, 0.6655, 0.0006], ["Si", 0.826, 0.1671, 0.9982], ["C", 0.1696, 0.669, 0.0144], ["C", 0.331, 0.9963, 0.015], ["C", 0.1746, 0.1679, 0.0112], ["C", 0.3327, 0.4985, 0.0116], ["C", 0.4992, 0.8294, 0.015], ["C", 0.5042, 0.3371, 0.015], ["C", 0.6659, 0.6677, 0.0131], ["C", 0.8339, 0.0025, 0.0115], ["C", 0.6623, 0.1651, 0.0146], ["C", 0.8404, 0.5044, 0.0151], ["C", 0.9977, 0.8343, 0.0131], ["C", 0.9989, 0.3301, 0.0122], ["Si", 0.1674, 0.6672, 0.0553], ["Si", 0.3321, 0.9991, 0.0557], ["Si", 0.1683, 0.167, 0.0537], ["Si", 0.3329, 0.4993, 0.0541], ["Si", 0.4995, 0.8319, 0.0557], ["Si", 0.4998, 0.334, 0.0557], ["Si", 0.6663, 0.667, 0.0548], ["Si", 0.8339, 0.0008, 0.0539], ["Si", 0.666, 0.1661, 0.0558], ["Si", 0.8353, 0.5015, 0.0558], ["Si", 0.9992, 0.8336, 0.0547], ["Si", 0.9999, 0.3319, 0.0542], ["C", 0.1667, 0.5, 0.0688], ["C", 0.3333, 0.8333, 0.0688], ["C", 0.1667, 1.0, 0.0688], ["C", 0.3333, 0.3333, 0.0688], ["C", 0.5, 0.6667, 0.0688], ["C", 0.5, 0.1667, 0.0688], ["C", 0.6667, 0.5, 0.0688], ["C", 0.8333, 0.8333, 0.0688], ["C", 0.6667, 1.0, 0.0688], ["C", 0.8333, 0.3333, 0.0688], ["C", 0.0, 0.6667, 0.0688], ["C", 0.0, 0.1667, 0.0688], ["Si", 0.1667, 0.5, 0.1102], ["Si", 0.3333, 0.8333, 0.1102], ["Si", 0.1667, 1.0, 0.1102], ["Si", 0.3333, 0.3333, 0.1102], ["Si", 0.5, 0.6667, 0.1102], ["Si", 0.5, 0.1667, 0.1102], ["Si", 0.6667, 0.5, 0.1102], ["Si", 0.8333, 0.8333, 0.1102], ["Si", 0.6667, 1.0, 0.1102], ["Si", 0.8333, 0.3333, 0.1102], ["Si", 0.0, 0.6667, 0.1102], ["Si", 0.0, 0.1667, 0.1102], ["C", 0.1667, 0.6667, 0.124], ["C", 0.3333, 0.0, 0.124], ["C", 0.1667, 0.1667, 0.124], ["C", 0.3333, 0.5, 0.124], ["C", 0.5, 0.8333, 0.124], ["C", 0.5, 0.3333, 0.124], ["C", 0.6667, 0.6667, 0.124], ["C", 0.8333, 0.0, 0.124], ["C", 0.6667, 0.1667, 0.124], ["C", 0.8333, 0.5, 0.124], ["C", 0.0, 0.8333, 0.124], ["C", 0.0, 0.3333, 0.124], ["Si", 0.1667, 0.6667, 0.1654], ["Si", 0.3333, 0.0, 0.1654], ["Si", 0.1667, 0.1667, 0.1654], ["Si", 0.3333, 0.5, 0.1654], ["Si", 0.5, 0.8333, 0.1654], ["Si", 0.5, 0.3333, 0.1654], ["Si", 0.6667, 0.6667, 0.1654], ["Si", 0.8333, 0.0, 0.1654], ["Si", 0.6667, 0.1667, 0.1654], ["Si", 0.8333, 0.5, 0.1654], ["Si", 0.0, 0.8333, 0.1654], ["Si", 0.0, 0.3333, 0.1654], ["C", 1.0, 0.5, 0.179], ["C", 0.1667, 0.8333, 0.179], ["C", 0.0, 0.0, 0.179], ["C", 0.1667, 0.3333, 0.179], ["C", 0.3333, 0.6667, 0.179], ["C", 0.3333, 0.1667, 0.179], ["C", 0.5, 0.5, 0.179], ["C", 0.6667, 0.8333, 0.179], ["C", 0.5, 1.0, 0.179], ["C", 0.6667, 0.3333, 0.179], ["C", 0.8333, 0.6667, 0.179], ["C", 0.8333, 0.1667, 0.179], ["Si", 1.0, 0.5, 0.2205], ["Si", 0.1667, 0.8333, 0.2205], ["Si", 0.0, 0.0, 0.2205], ["Si", 0.1667, 0.3333, 0.2205], ["Si", 0.3333, 0.6667, 0.2205], ["Si", 0.3333, 0.1667, 0.2205], ["Si", 0.5, 0.5, 0.2205], ["Si", 0.6667, 0.8333, 0.2205], ["Si", 0.5, 1.0, 0.2205], ["Si", 0.6667, 0.3333, 0.2205], ["Si", 0.8333, 0.6667, 0.2205], ["Si", 0.8333, 0.1667, 0.2205], ["C", 0.1667, 0.6667, 0.2343], ["C", 0.3333, 0.0, 0.2343], ["C", 0.1667, 0.1667, 0.2343], ["C", 0.3333, 0.5, 0.2343], ["C", 0.5, 0.8333, 0.2343], ["C", 0.5, 0.3333, 0.2343], ["C", 0.6667, 0.6667, 0.2343], ["C", 0.8333, 0.0, 0.2343], ["C", 0.6667, 0.1667, 0.2343], ["C", 0.8333, 0.5, 0.2343], ["C", 0.0, 0.8333, 0.2343], ["C", 0.0, 0.3333, 0.2343], ["H", 0.1667, 0.6667, 0.2577], ["H", 0.3333, 0.0, 0.2577], ["H", 0.1667, 0.1667, 0.2577], ["H", 0.3333, 0.5, 0.2577], ["H", 0.5, 0.8333, 0.2577], ["H", 0.5, 0.3333, 0.2577], ["H", 0.6667, 0.6667, 0.2577], ["H", 0.8333, 0.0, 0.2577], ["H", 0.6667, 0.1667, 0.2577], ["H", 0.8333, 0.5, 0.2577], ["H", 0.0, 0.8333, 0.2577], ["H", 0.0, 0.3333, 0.2577], ["O", 0.1633, 0.2809, 0.869], ["O", 0.9103, 0.0214, 0.7677], ["O", 0.6519, 0.1866, 0.6891], ["Ti", 0.7238, 0.9271, 0.6693], ["O", 0.378, 0.0779, 0.8796], ["O", 0.6591, 0.8353, 0.6345], ["O", 0.3349, 0.8888, 0.7309], ["O", 0.1573, 0.8321, 0.9647], ["O", 0.6731, 0.3289, 0.637], ["O", 0.5938, 0.0473, 0.9173], ["Ti", 0.3853, 0.2539, 0.7608], ["Ti", 0.8088, 0.1218, 0.7673], ["O", 0.8337, 0.8584, 0.6823], ["O", 0.5293, 0.5102, 0.635], ["Ti", 0.4922, 0.8321, 0.9355], ["O", 0.7477, 0.308, 0.8675], ["Ba", 0.0333, 0.5981, 0.7233], ["Ti", 0.2524, 0.9975, 0.7195], ["O", 0.3511, 0.1741, 0.6369], ["O", 0.2073, 0.0192, 0.7624], ["O", 0.3874, 0.0499, 0.6888], ["O", 0.2385, 0.6516, 0.6885], ["Ba", 0.2487, 0.1782, 0.9262], ["O", 0.2142, 0.2603, 0.7746], ["Ti", 0.1636, 0.5101, 0.6573], ["Ti", 0.0457, 0.0925, 0.8578], ["O", 0.7423, 0.1467, 0.8029], ["O", 0.5957, 0.046, 0.8529], ["O", 0.3013, 0.4511, 0.691], ["Ti", 0.5966, 0.1619, 0.9501], ["O", 0.3332, 0.6811, 0.9633], ["O", 0.6926, 0.3526, 0.9682], ["Ti", 0.4052, 0.6631, 0.701], ["O", 0.8675, 0.087, 0.8587], ["O", 0.4055, 0.1681, 0.9656], ["Ti", 0.4321, 0.4021, 0.7064], ["O", 0.4916, 0.156, 0.7427], ["O", 0.5642, 0.7769, 0.9077], ["Ti", 0.7814, 0.182, 0.8429], ["O", 0.4664, 0.2666, 0.7944], ["Ba", 0.9837, 0.3414, 0.9243], ["O", 0.9191, 0.3038, 0.7563], ["Ti", 0.182, 0.4305, 0.8432], ["O", 0.0398, 0.6141, 0.9134], ["Ti", 0.1651, 0.6932, 0.9427], ["O", 0.879, 0.6228, 0.8531], ["Ti", 0.5253, 0.0423, 0.719], ["O", 0.0504, 0.9862, 0.8862], ["O", 0.9925, 0.9728, 0.6366], ["Ti", 0.8276, 0.2534, 0.6698], ["O", 0.3873, 0.769, 0.8076], ["O", 0.5757, 0.6881, 0.7887], ["Ba", 0.6766, 0.5225, 0.8031], ["O", 0.5148, 0.4865, 0.9629], ["O", 0.8294, 0.1586, 0.6353], ["Ti", 0.0954, 0.0786, 0.7822], ["O", 0.8386, 0.1065, 0.6883], ["O", 0.1178, 0.8112, 0.6373], ["O", 0.5056, 0.0274, 0.6359], ["O", 0.8526, 0.6212, 0.6833], ["Ti", 0.9695, 0.7992, 0.6618], ["Ba", 0.1524, 0.7799, 0.8704], ["Ti", 0.5571, 0.1403, 0.8861], ["O", 0.7182, 0.5751, 0.9094], ["O", 0.3276, 0.4929, 0.8172], ["O", 0.909, 0.5407, 0.7803], ["O", 0.0122, 0.4988, 0.6351], ["O", 0.5736, 0.6043, 0.6926], ["Ba", 0.4449, 0.02, 0.7996], ["O", 0.2954, 0.2055, 0.7172], ["Ba", 0.8302, 0.8459, 0.9247], ["Ba", 0.5228, 0.7222, 0.8531], ["O", 0.2356, 0.5809, 0.8648], ["O", 0.0905, 0.8895, 0.6986], ["Ti", 0.6646, 0.4846, 0.9441], ["O", 0.5004, 0.4374, 0.7448], ["O", 0.1714, 0.5518, 0.774], ["O", 0.1618, 0.3265, 0.9605], ["O", 0.8181, 0.6712, 0.6341], ["Ba", 0.7056, 0.7746, 0.7382], ["Ti", 0.996, 0.4423, 0.7874], ["O", 0.1642, 0.3522, 0.6362], ["O", 0.5624, 0.8592, 0.6941], ["Ti", 0.3832, 0.6327, 0.7854], ["Ti", 0.6629, 0.5434, 0.6644], ["O", 0.4922, 0.9805, 0.9673], ["O", 0.9937, 0.3655, 0.8265], ["O", 0.0865, 0.0417, 0.8217], ["O", 0.6495, 0.0147, 0.746], ["O", 0.011, 0.0073, 0.9617], ["O", 0.6409, 0.8325, 0.9636], ["O", 0.0273, 0.5175, 0.9653], ["O", 0.5411, 0.3587, 0.6816], ["Ti", 0.7372, 0.4923, 0.8739], ["Ti", 0.4975, 0.1677, 0.6581], ["O", 0.7874, 0.1734, 0.9628], ["O", 0.3217, 0.8047, 0.9177], ["O", 0.5961, 0.2869, 0.918], ["O", 0.4144, 0.6594, 0.7393], ["O", 0.9966, 0.3894, 0.6853], ["Ba", 0.1003, 0.166, 0.6778], ["O", 0.5876, 0.4753, 0.8554], ["O", 0.3146, 0.649, 0.6351], ["O", 0.8104, 0.6416, 0.9645]]}, "definitions": "The barrier for holes is the channel's valence edge less the insulator's, and that for electrons is the insulator's conduction edge less the channel's. By our own rule, the glass's valence edge passes over one filled level for every 20 anions, which in oxides usually puts it 0.2 to 0.7 eV under the highest, and with nitrogen can put it further. Its conduction edge passes over up to as many empty levels that are spread over fewer than ten atoms.", "run_times": ["r²SCAN and HSE06 on the channel's crystal (8 atoms): 8 s on 16 vCPUs (Intel Xeon).", "melt, quench and vibrations of the glass with PET-MAD, 6 runs (100 atoms): 985 to 2,118 s each on 4 vCPUs (AMD EPYC, Intel Xeon).", "r²SCAN relaxation of the glass in the DFT code, 6 runs (100 atoms): 268 to 1,033 s each on 16 vCPUs (Intel Xeon).", "levels of the glass in the DFT code, once with HSE06 and twice with dielectric-dependent PBE0, 6 runs (100 atoms): 433 to 923 s each on 16 vCPUs (Intel Xeon).", "melt and quench of the insulator on the channel with PET-MAD, 10 runs (272 atoms): 665 to 1,252 s each on 16 vCPUs (AMD EPYC, Intel Xeon).", "r²SCAN relaxation of the stack in the DFT code, 10 runs (368 atoms): 292 to 510 s each on 16 vCPUs (Intel Xeon)."]}